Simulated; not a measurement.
{"formula": "MgGa2SiAs4", "space_group": "I-42m", "property": "elastic stiffness", "method": {"name": "r²SCAN, from the stresses under strains of about 1% with the atoms relaxed, at 0 K", "program": "dft", "known_error": "In our tests of r²SCAN on semiconductors and insulators without moments, the bulk modulus was typically 6% from the measured one (167 crystals), and the shear modulus 4%, mostly too high (57)."}, "notes": ["The constants are the independent ones, in Voigt's notation, with x along a and y in the plane of a and b.", "The first three moduli are a polycrystal's, as Hill's means of Reuss's and Voigt's bounds, and they give the sound speeds and the Debye temperature. The hydrostatic bulk modulus is a single crystal's, in the limit of zero pressure. The minimum conductivity is Cahill's estimate of what vibrations alone would carry in the same solid fully disordered, at high temperature, and isn't the crystal's.", "An elastically stable crystal can still have unstable vibrations.", "The remaining notes are on the crystal's structure and ground state.", "The gap in r²SCAN is typically 20 to 30% too narrow, by our tests."], "structure": {"cell": {"a": 5.769, "c": 11.111}, "sites": [["Mg", "2a", 0, 0, 0], ["Ga", "4d", 0, 0.5, 0.25], ["Si", "2b", 0, 0, 0.5], ["As", "8i", 0.234, 0.234, 0.3751]], "relaxed_in": "r²SCAN", "starting_structure": "a calculated one from the Alexandria database"}, "values": {"bulk_modulus_GPa": 68.7, "shear_modulus_GPa": 39.2, "young_modulus_GPa": 98.9, "poisson_ratio": 0.26, "elastically_stable": true, "elastic_constants_GPa": {"C11": 108, "C12": 48.6, "C13": 51.8, "C33": 98.3, "C44": 51.9, "C66": 48.4}, "density_g_per_cm3": 4.41, "hydrostatic_bulk_modulus_GPa": 68.7, "bulk_modulus_bounds_GPa": [68.7, 68.7], "shear_modulus_bounds_GPa": [37.3, 41.2], "universal_anisotropy_index": 0.53, "bulk_over_shear_modulus": 1.75, "young_moduli_along_x_y_z_GPa": [74.9, 74.9, 64.0], "linear_compressibilities_along_x_y_z_per_TPa": [4.65, 4.65, 5.28], "longitudinal_sound_speed_km_per_s": 5.24, "transverse_sound_speed_km_per_s": 2.98, "mean_sound_speed_km_per_s": 3.31, "debye_temperature_K": 346, "minimum_lattice_thermal_conductivity_W_per_m_K": 0.77}, "ground_state": {"method": "r²SCAN", "program": "dft", "energy_above_hull_meV_per_atom": 14, "magnetic_order": "none"}, "run_times": {"this_property": ["r²SCAN relaxation in a fixed cell for the elastic constants, 2 runs (8 atoms, 5×5×5 k-mesh, 4 steps): 21 to 24 s each on 16 vCPUs (AMD EPYC).", "r²SCAN relaxation in a fixed cell for the elastic constants, 3 runs (8 atoms, 5×5×5 k-mesh): from 15 s (1 step) to 62 s (5 steps) on 4 vCPUs (AMD EPYC), summing to 2.1 min.", "Together these used 21 vCPU-minutes."]}}